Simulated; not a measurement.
{"formula": "Sc2ZrPd4Si4", "space_group": "Immm", "property": "relaxed structure and formation energy", "method": {"name": "r²SCAN", "program": "dft", "known_error": "On alloys and other crystals with few anions or none in our tests, it missed measured formation enthalpies by 0.05 eV per atom and volumes by 1.5% on average. Its competing phases and elements may have used any of our builds. Put on one zero, their energies agreed within 0.13 meV per atom in nine of ten, but about one magnetic run in fifty ended in another state."}, "notes": ["A learned potential took the relaxation's first steps, and DFT finished it. No distortion of lower symmetry was looked for, except any that an order of spins or orbitals brings, so the crystal may be unstable against one.", "The hull is built from a list of measured and predicted phases of these elements, in the same method. Most of those were relaxed by a learned potential and then loosely by DFT, which in a few left the potential's cell as it was.", "In our tests the cohesive energies of 22 transition metals missed by 0.4 eV per atom on average, and a compound carries its elements' errors in proportion.", "The states at the Fermi level are averaged over about 0.1 eV.", "A label such as Si1 counts that element's sites, in the structure's order.", "Our list of phases has no other structure of this formula, so none was compared."], "values": {"formation_energy_eV_per_atom": -0.947, "energy_above_hull_meV_per_atom": 7, "cohesive_energy_eV_per_atom": 5.39, "band_gap_eV": 0.0, "states_at_fermi_level_per_eV_per_atom": 0.59, "unenhanced_sommerfeld_coefficient_mJ_per_K2_per_mol_of_atoms": 1.4, "density_g_per_cm3": 6.76, "volume_Å3_per_atom": 16.05, "magnetic_order": "none", "dimensions_of_bonding": 3, "is_polar": false, "nearest_neighbours_Å": {"Pd–Si": 2.41, "Sc–Si": 2.85, "Zr–Si": 2.86}, "neighbours": {"Sc": "6 Si (4 at 2.85 and 2 at 2.89 Å), 6 Pd (4 at 2.91 and 2 at 3.01 Å) and 1 Sc at 3.21 Å", "Zr": "6 Si (2 at 2.86 and 4 at 2.90 Å) and 8 Pd at 3.32 Å", "Pd": "4 Si (1 at 2.41, 1 at 2.47 and 2 at 2.48 Å), 3 Pd (1 at 2.76 and 2 at 2.88 Å), 3 Sc (2 at 2.91 and 1 at 3.01 Å) and 2 Zr at 3.32 Å", "Si1": "2 Pd at 2.41 Å, 1 Si at 2.55 Å, 4 Sc at 2.85 Å and 2 Zr at 2.90 Å", "Si2": "6 Pd (2 at 2.47 and 4 at 2.48 Å), 1 Zr at 2.86 Å and 2 Sc at 2.89 Å"}, "shortest_distances_of_other_pairs_Å": {"Sc–Zr": 3.76, "Zr–Zr": 3.95}, "lowest_mixture_of_other_formulas": [{"formula": "Sc5Pd4Si6", "space_group": "Immm", "share_of_atoms": 0.455, "formation_energy_eV_per_atom": -0.992}, {"formula": "ZrPdSi", "space_group": "Pnma", "share_of_atoms": 0.273, "formation_energy_eV_per_atom": -1.042, "structure_is_from": "the Materials Project"}, {"formula": "Pd2Si", "space_group": "P-62m", "share_of_atoms": 0.145, "formation_energy_eV_per_atom": -0.683, "structure_is_from": "the Materials Project"}, {"formula": "Sc5Pd9Si7", "space_group": "P-6", "share_of_atoms": 0.127, "formation_energy_eV_per_atom": -0.944, "structure_is_by_analogy": true}], "energy_above_that_mixture_meV_per_atom": 7}, "structure": {"cell": {"a": 3.951, "b": 6.804, "c": 13.137}, "sites": [["Sc", "4i", 0, 0, 0.378], ["Zr", "2b", 0, 0.5, 0.5], ["Pd", "8l", 0, 0.2025, 0.1742], ["Si", "4g", 0, 0.3127, 0], ["Si", "4j", 0.5, 0, 0.2177]], "relaxed_in": "r²SCAN", "before_relaxation": {"source": "a calculated one from the Open Quantum Materials Database", "space_group": "Immm", "cell": {"a": 3.96, "b": 6.808, "c": 13.189}, "sites": [["Sc", "4i", 0, 0, 0.3791], ["Zr", "2b", 0, 0.5, 0.5], ["Pd", "8l", 0, 0.2029, 0.1737], ["Si", "4g", 0, 0.3132, 0], ["Si", "4j", 0.5, 0, 0.2177]]}}, "notes_on_the_results": {"notes": ["The formation energy is relative to hcp Sc (ferromagnetic in r²SCAN, unlike the real metal; the moments lower that metal by about 40 meV per Sc atom), ω-Zr (lower in r²SCAN than its usual form), fcc Pd (ferromagnetic in r²SCAN, unlike the real metal; the moments lower that metal by about 10 meV per Pd atom) and diamond Si.", "The relaxed crystal is itself among the listed phases, one from OQMD.", "No lower state came from starting with parallel or opposed spins."]}, "run_times": {"relaxation_and_ground_state": ["The learned potential PET-MAD, first guess at the structure, which DFT may not use (11 atoms): 12 s on 4 vCPUs (AMD EPYC).", "r²SCAN single point, 8 runs (11 atoms): from 11 s (192 k-points, light settings) to 22 s (540 k-points) on 4 vCPUs (AMD EPYC), summing to 2.1 min.", "r²SCAN single point, 4 runs (22 atoms, spin-polarised, light settings): from 14 s (96 k-points) to 26 s (144 k-points) on 16 vCPUs (AMD EPYC), summing to 83 s.", "r²SCAN relaxation (11 atoms, 240 k-points, 5 steps): 11 s on 16 vCPUs (AMD EPYC).", "r²SCAN single point with band energies (11 atoms, 240 k-points, bands at 210 k-points): 11 s on 16 vCPUs (AMD EPYC).", "Together these used 37 vCPU-minutes."]}}